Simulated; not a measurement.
{"formula": "Y4SnAsS2", "space_group": "Imma", "property": "optical response and colour of a metal", "method": {"name": "r²SCAN", "program": "dft", "known_error": "In our tests on 21 metals, its reflectance near 633 nm missed the measured one by 4 percentage points in the median, but by 19 to 28 in copper, TiN and AuAl₂, and in an earlier test by 38 in VN."}, "notes": ["The spectrum is that of independent particles, without local fields or spin–orbit coupling. The free electrons' damping isn't calculated, but taken as 0.1 eV. The transitions between bands are smeared by 0.1 eV, and their lifetimes, which would smooth peaks and dips, are left out.", "A reflectance is a flat surface's at normal incidence, and the colour is that of its mirror reflection in daylight. They and ε are means over polarisations. The film is free-standing and has that mean ε, and the sunlight is AM1.5G. The sphere is far smaller than the wavelength, and a value for a range is a mean over photon energy.", "The lowest plasmon is taken as the first energy at which ε₁ rises through zero with an ε₂ under 2, or under 5 if that zero is sharp. The strongest peak of energy loss can lie far higher. Over 8 eV ε₁ often grazes zero, so the plasmon can be many eV wide, and another zero could have counted. Its energy hasn't been tested against measurement."], "values": {"unscreened_plasma_energy_of_free_electrons_eV": 3.52, "polarisation_of_plasmon_and_onset": "none, as they are those of the mean ε", "lowest_plasmon_eV": 15.98, "interband_onset_eV": null, "reflectance_percent": {"450 nm": 34, "550 nm": 32, "633 nm": 33, "650 nm": 33}, "permittivity_at_633_nm": {"ε1": 5.0, "ε2": 8.2}, "interband_ε2": {"0.5 eV": 10, "0.75 eV": 7.1, "1 eV": 6.7, "1.25 eV": 9.0, "1.5 eV": 8.6, "2 eV": 8.0, "3 eV": 8.7, "5 eV": 7.0}, "colour_CIELAB": {"L*": 64, "a*": 1, "b*": -2, "C*": 2}, "sunlight_absorbed_by_an_opaque_piece_percent": 62, "daylight_through_a_10_nm_film_percent": 46, "width_of_hyperbolic_range_eV": 0.0, "absorption_of_a_small_sphere_in_water_um2_per_um3": {"400 to 700 nm": 16, "700 to 1350 nm": 10}, "mean_interband_ε2_from_800_to_2500_nm": 8.0}, "structure": {"cell": {"a": 8.185, "b": 8.209, "c": 11.614}, "sites": [["Y", "8h", 0, 0.0102, 0.7498], ["Y", "8i", 0.251, 0.25, 0.5038], ["Sn", "4c", 0.25, 0.25, 0.25], ["As", "4a", 0, 0, 0], ["S", "4b", 0, 0, 0.5], ["S", "4d", 0.25, 0.25, 0.75]], "relaxed_in": "r²SCAN", "starting_structure": "a calculated one from the Alexandria database"}, "ground_state": {"method": "r²SCAN", "program": "dft", "energy_above_hull_meV_per_atom": 61, "magnetic_order": "none"}, "notes_on_the_results": {"notes": ["The free electrons' plasma energy is 3.52 eV (3.5 along a, 3.5 along b and 3.6 along c). The mean ε₁ first rises through zero at 0.99 eV, but with an ε₂ of 7.9 that is too damped to count as a plasmon. The lowest zero that is sharp, or has little loss, is the plasmon at 15.98 eV.", "Up to 8 eV, the mean ε₂ of the transitions between bands has a local peak of 8.9 at 2.9 eV. It is already over 1 at 0.3 eV, the lowest energy that is looked at, so no onset is given. A clear window, in which it stays under 1 just above the plasmon, is looked for only where the plasmon lies under 5 eV.", "At 633 nm, depending on the polarisation, it reflects 31% along a, 33% along b and 34% along c, a contrast of 3 points.", "Between 0.5 and 5 eV, a small sphere of it in water absorbs with its most prominent peak at 0.89 eV, where its cross-section for each volume is 12 μm² per μm³ and ε is −2.6 + 6.4i for the polarisation that absorbs most. By 5 eV that cross-section has risen further, to 43. The sphere's plasmon needs ε₁ near −3.5 and a small ε₂.", "From 0.93 eV to 1.10 eV, ε₁ is negative for one polarisation and positive for another, and that is the widest of several such stretches. But to count as hyperbolic it has to be larger in size than ε₂ in both, and no such range is 0.05 eV wide. Within that stretch it comes nearest at 0.98 eV, where ε is −2.8 + 9.3i along a, 2.0 + 7.2i along b and 0.39 + 7.2i along c."]}, "run_times": {"this_property": ["r²SCAN single point with independent-particle optics (16 atoms, 192 k-points, 96-point k-mesh for the optics, 236 bands, k·p interpolation between the k-points): 67 s on 16 vCPUs (Intel Xeon)."]}}